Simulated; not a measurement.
{"formula": "YRuRhGe2", "space_group": "I-4m2", "property": "electric field gradients and quadrupole couplings", "method": {"name": "r²SCAN", "program": "dft", "known_error": "In our tests on 74 crystals, 83 quadrupole couplings of various elements lay typically 10% from the measured ones, and within 25% four times in five, though small ones can be far off."}, "notes": ["The gradients are for atoms at rest. Vzz is the tensor's principal value of largest size. A coupling is the size of eQVzz/h, for the isotope's tabulated quadrupole moment Q (Stone, IAEA, INDC(NDS)-0833, 2021)."], "caution": "Some of these results are doubtful; see the notes after them.", "values": {"sites": {"Y": {"Vzz_1e21_V_per_m2": -6.24, "asymmetry": 0.0}, "Ru": {"Vzz_1e21_V_per_m2": null}, "Rh": {"Vzz_1e21_V_per_m2": 1.92, "asymmetry": 0.0}, "Ge": {"Vzz_1e21_V_per_m2": 5.06, "asymmetry": 0.75, "Vzz_axis": "along c (towards a neighbouring Ge)", "isotope": "73Ge", "quadrupole_coupling_size_MHz": 24.0, "highest_NQR_line_MHz": 3.81}}}, "structure": {"cell": {"a": 4.175, "c": 10.04}, "sites": [["Y", "2a", 0, 0, 0], ["Ru", "2c", 0, 0.5, 0.25], ["Rh", "2d", 0, 0.5, 0.75], ["Ge", "4e", 0, 0, 0.3734]], "relaxed_in": "r²SCAN", "starting_structure": "a calculated one from the Open Quantum Materials Database"}, "ground_state": {"method": "r²SCAN", "program": "dft", "energy_above_hull_meV_per_atom": 0, "magnetic_order": "none"}, "notes_on_the_results": {"notes": ["In 10²¹ V/m², Vzz comes out as −0.19 (asymmetry 0.00) at Ru. That isn't given as a value, since it changes much with the k-points.", "By Löwdin's projections, Ge's p orbital along the axis of Vzz holds 0.91 electrons, and the two across it 1.02 each on average. These counts move charge from anions to cations, so they compare only between sites with like neighbours, and to about 0.03 electron. In our tests an imbalance of under 0.2 electron followed the gradient poorly.", "At Y and Rh, a coarser mesh of k-points may change the gradient by up to a quarter, or by 0.04 × 10²¹ V/m² where it is small."]}, "run_times": {"this_property": ["r²SCAN single point with electric field gradients, 2 runs (5 atoms): 21 s (2,025 k-points) and 37 s (4,608 k-points) on 4 vCPUs (AMD EPYC).", "r²SCAN single point (5 atoms, 972 k-points): 16 s on 4 vCPUs (AMD EPYC).", "Together these used 4.9 vCPU-minutes."]}}